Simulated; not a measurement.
{"material": "amorphous C₅₆Si₄₄ at 2.299 g/cm³", "family": "covalent amorphous films", "design": {"base": "Si", "second": "C", "second_percent": 56, "third": null, "third_percent": 0, "fourth": null, "fourth_percent": 0, "packing": 87}, "nominal_atomic_percent": {"C": 56.0, "Si": 44.0}, "method": "One cell of this glass, which learned potentials quenched from the melt and DFT then relaxed. One cell's values scatter about the glass's. Springs hindered gas molecules from forming while it was hot, and where there is Si they also hinder any O from bonding to C or H. The density is an input. So fast a quench leaves far more dangling bonds than a real film has, and the composition may really crystallise or unmix. VASP then calculated the cells in r²SCAN+rVV10 at one k-point, without spin. A cell counts as relaxed if no force is over 0.15 eV/Å. A learned potential proposes how the ions follow a strain or a field, and directions in which it slides are pinned. That can leave one cell's modulus a fifth too high. The moduli are Voigt's averages, an upper bound. Neighbours are counted within 0.4 Å of the sum of their covalent radii but not across four-membered rings, and their means are over the atoms other than hydrogen. The mean bond length averages each kind of bond's median, and leaves out bonds to hydrogen. The formation energy is from the elements' crystals and molecules, whose runs had their own cutoff and k-meshes, with no correction. The electrons' responses are plain r²SCAN's. The spectrum is of independent electrons on a finer mesh, with the empty bands raised by HSE06's shift. The index is at 633 nm, from ε∞ in a finite field, with that spectrum's dispersion. A defect's absorption can pull a cell's index below √ε∞.", "check_against_measurements": {"summary": "Against measurements on deposited films, at their measured densities, this method's mean error, and its root-mean-square error in a change, were: Young's modulus 15% high and 31% (9 cases, and 4 with no value); index 31% high and 76% (10 cases, and 7 with no value); dielectric constant κ 4% low and 23% (13 cases, and 1 with no value). Over amorphous materials of all sorts, they were 1% high and 2% for 50 bond lengths, and 1% high and 13% for 53 coordination numbers. The index did no better than predicting no change. No formation energy or thermal conductivity was compared.", "properties": {"Young's modulus": {"bar": "missed, with an error in a change of 31%, against a bar of 22% and 143% for predicting no change", "least_change_taken_as_resolved": "37%"}, "dielectric constant κ": {"bar": "missed, with an error in a change of 23%, against a bar of 15% and 40% for predicting no change", "least_change_taken_as_resolved": "27%"}, "mean bond length": {"bar": "missed, with an error in a change of 2.7% among films, against a bar of 2% and 22% for predicting no change", "least_change_taken_as_resolved": "4%"}, "mean coordination number": {"bar": "missed, with an error in a change of 13% (15% among films), against a bar of 10% and 69% for predicting no change", "least_change_taken_as_resolved": "17%"}}, "failed": {"refractive index": "an error in a change of 76%, against a bar of 3.5% and 18% for predicting no change"}}, "atoms_in_the_cell": {"C": 56, "Si": 44}, "density_g_per_cm3": 2.299, "youngs_modulus_gpa": 179.01, "mean_coordination": 3.74, "mean_bond_length_angstrom": 1.874, "formation_energy_ev_per_atom": 0.431, "pressure_gpa": -7.436, "static_dielectric_constant": 11.235, "refractive_index": 2.903, "bulk_modulus_gpa": 94.579, "shear_modulus_gpa": 75.56, "electronic_dielectric_constant": 7.381, "hse06_gap_between_levels_at_gamma_ev": 1.153, "failures": [], "structure_from_the_learned_potential": {"cubic_cell_side_angstrom": 11.129, "positions_angstrom": {"C": [[8.693, 6.179, 8.093], [7.911, 7.353, 3.772], [8.844, 6.091, 6.459], [10.874, 5.517, 1.235], [1.682, 2.44, 4.545], [8.024, 4.653, 1.799], [3.226, 6.348, 8.361], [9.973, 3.381, 7.421], [5.611, 9.261, 1.677], [0.887, 9.701, 4.918], [10.122, 3.954, 4.313], [0.071, 9.04, 1.892], [5.53, 10.48, 0.939], [7.994, 8.667, 3.384], [10.746, 8.79, 6.789], [1.46, 3.551, 1.914], [8.496, 0.814, 9.282], [8.932, 10.921, 1.064], [6.172, 10.282, 10.734], [3.302, 6.712, 5.387], [5.386, 9.188, 4.993], [6.854, 4.806, 4.638], [0.448, 5.927, 6.793], [8.085, 0.857, 6.509], [1.688, 3.467, 7.033], [1.974, 3.227, 5.629], [5.699, 1.038, 8.436], [10.148, 0.61, 0.519], [8.878, 3.637, 10.405], [3.064, 8.276, 2.986], [1.425, 0.396, 2.601], [8.539, 2.128, 3.785], [2.315, 6.307, 0.995], [5.894, 7.229, 10.038], [4.301, 2.015, 3.02], [5.711, 6.342, 1.99], [1.126, 4.398, 9.653], [6.732, 0.238, 3.346], [7.016, 1.766, 0.973], [10.717, 0.075, 6.38], [0.881, 6.325, 3.571], [3.711, 5.63, 4.213], [5.729, 4.132, 10.69], [5.659, 2.16, 5.333], [6.032, 7.039, 6.866], [4.63, 2.526, 4.279], [7.099, 3.515, 7.877], [8.21, 7.825, 0.824], [9.927, 2.354, 4.462], [10.23, 10.072, 7.082], [4.324, 3.382, 7.782], [0.374, 10.972, 5.254], [3.553, 6.893, 0.329], [0.6, 8.61, 5.75], [7.241, 9.295, 7.993], [4.532, 4.376, 6.658]], "Si": [[3.947, 8.269, 4.593], [9.734, 1.765, 6.33], [8.571, 10.581, 7.798], [7.196, 1.211, 4.861], [3.987, 7.155, 9.705], [7.073, 7.298, 8.445], [1.727, 5.215, 8.1], [4.414, 7.887, 1.718], [8.1, 0.999, 2.325], [7.6, 0.368, 10.903], [1.285, 6.856, 5.384], [0.275, 4.607, 2.951], [6.231, 3.798, 6.157], [4.309, 6.211, 6.921], [7.209, 3.504, 0.415], [3.611, 3.95, 5.104], [5.313, 5.784, 0.145], [9.145, 9.104, 1.764], [1.318, 4.733, 0.407], [7.357, 1.658, 8.017], [9.399, 4.801, 0.608], [2.726, 2.425, 8.122], [6.666, 8.503, 0.115], [7.375, 6.473, 5.403], [8.301, 3.998, 3.562], [5.623, 3.341, 9.058], [2.386, 2.209, 2.768], [5.597, 0.989, 2.029], [8.663, 4.255, 8.551], [5.706, 10.343, 8.852], [4.666, 1.597, 7.034], [9.914, 1.772, 10.145], [0.387, 1.249, 4.084], [6.381, 9.63, 3.504], [0.306, 3.064, 8.661], [7.625, 6.547, 2.039], [0.552, 7.136, 1.758], [10.224, 4.75, 6.102], [5.875, 8.896, 6.738], [1.556, 9.603, 3.14], [5.467, 5.515, 3.583], [0.345, 10.861, 1.276], [2.561, 6.334, 2.881], [10.192, 7.059, 7.308]]}}, "structure_relaxed_by_dft": {"cubic_cell_side_angstrom": 11.129, "positions_angstrom": {"C": [[8.687, 6.156, 8.093], [7.869, 7.353, 3.786], [8.834, 6.047, 6.465], [10.865, 5.574, 1.209], [1.682, 2.537, 4.365], [8.037, 4.624, 1.81], [3.222, 6.382, 8.347], [10.102, 3.336, 7.459], [5.651, 9.258, 1.743], [0.934, 9.724, 4.907], [10.124, 3.97, 4.319], [0.071, 9.039, 1.92], [5.534, 10.431, 0.976], [8.015, 8.678, 3.433], [10.756, 8.813, 6.768], [1.39, 3.554, 1.813], [8.468, 0.79, 9.321], [8.914, 10.891, 1.117], [6.147, 10.209, 10.732], [3.29, 6.721, 5.387], [5.336, 9.237, 5.048], [6.833, 4.769, 4.644], [0.447, 5.962, 6.79], [8.105, 0.855, 6.541], [1.883, 3.647, 6.758], [1.851, 3.273, 5.465], [5.653, 0.965, 8.378], [10.121, 0.626, 0.576], [8.862, 3.618, 10.425], [3.103, 8.287, 2.962], [1.484, 0.397, 2.556], [8.54, 2.12, 3.816], [2.341, 6.342, 0.991], [5.923, 7.183, 10.035], [4.293, 2.033, 2.999], [5.716, 6.328, 1.99], [1.072, 4.504, 9.629], [6.714, 0.252, 3.371], [7.014, 1.745, 0.997], [10.774, 0.099, 6.376], [0.884, 6.332, 3.572], [3.711, 5.642, 4.218], [5.714, 4.104, 10.72], [5.623, 2.123, 5.357], [6.038, 7.023, 6.87], [4.604, 2.492, 4.289], [7.093, 3.491, 7.89], [8.249, 7.789, 0.818], [9.942, 2.36, 4.465], [10.261, 10.099, 7.074], [4.254, 3.362, 7.811], [0.436, 11.009, 5.243], [3.57, 6.927, 0.317], [0.631, 8.631, 5.742], [7.274, 9.269, 8.044], [4.526, 4.371, 6.668]], "Si": [[3.939, 8.284, 4.598], [9.769, 1.754, 6.357], [8.588, 10.572, 7.829], [7.192, 1.21, 4.892], [3.999, 7.188, 9.685], [7.091, 7.272, 8.444], [1.685, 5.33, 8.101], [4.47, 7.852, 1.711], [8.105, 0.978, 2.358], [7.583, 0.325, 10.945], [1.282, 6.866, 5.372], [0.261, 4.624, 2.909], [6.215, 3.76, 6.177], [4.314, 6.204, 6.91], [7.216, 3.482, 0.43], [3.63, 3.962, 5.102], [5.324, 5.77, 0.134], [9.14, 9.097, 1.819], [1.304, 4.795, 0.362], [7.318, 1.625, 8.049], [9.42, 4.762, 0.627], [2.602, 2.37, 7.904], [6.721, 8.453, 0.074], [7.347, 6.464, 5.432], [8.304, 3.993, 3.582], [5.578, 3.39, 9.073], [2.385, 2.248, 2.65], [5.612, 0.987, 2.05], [8.689, 4.231, 8.56], [5.742, 10.287, 8.82], [4.588, 1.559, 7.013], [9.832, 1.788, 10.24], [0.405, 1.28, 4.026], [6.392, 9.644, 3.589], [0.291, 3.012, 8.917], [7.647, 6.512, 2.036], [0.53, 7.161, 1.779], [10.253, 4.74, 6.128], [5.85, 8.891, 6.795], [1.583, 9.614, 3.122], [5.47, 5.496, 3.582], [0.344, 10.871, 1.249], [2.57, 6.378, 2.88], [10.162, 7.077, 7.281]]}}, "run_times": ["melt and quenches on learned NEPs in LAMMPS, and an anneal on PET-MAD-S 1.6, 6 runs (100 atoms): 4,031 to 7,382 s each on 4 vCPUs (AMD EPYC).", "r²SCAN+rVV10 relaxation in VASP, 6 runs (100 atoms): 461 to 872 s each on 16 vCPUs (AMD EPYC).", "r²SCAN response to a field in VASP, with no result: 80 s on 16 vCPUs (AMD EPYC).", "r²SCAN+rVV10 elastic constants in VASP, 6 runs (100 atoms): 714 to 1,372 s each on 16 vCPUs (AMD EPYC).", "HSE06 levels in VASP, 4 runs (100 atoms): 117 to 142 s each on 16 vCPUs (AMD EPYC).", "r²SCAN optical spectrum in VASP, 4 runs (100 atoms): 443 to 755 s each on 16 vCPUs (AMD EPYC).", "r²SCAN response to a field in VASP, 3 runs (100 atoms): 1,211 to 1,572 s each on 16 vCPUs (AMD EPYC).", "r²SCAN response to a field in VASP (again, by damped steps, as the Born charges had missed their sum rule), 2 runs (100 atoms): 5,694 to 6,620 s each on 16 vCPUs (AMD EPYC).", "r²SCAN+rVV10 force constants in VASP, 2 runs (100 atoms): 508 to 800 s each on 16 vCPUs (AMD EPYC).", "r²SCAN response to a field in VASP (again, by damped steps, as the Born charges had missed their sum rule), with no result: 11,357 s on 16 vCPUs (AMD EPYC)."]}